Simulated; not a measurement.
{"formula": "CdMnIn4Se8", "space_group": "P-4", "property": "orbital make-up of the electronic states", "method": {"name": "r²SCAN+rVV10, with Löwdin's projections of the states", "program": "our DFT code", "known_error": "In our tests on 61 crystals, our DFT code and VASP agreed within 0.05 eV on a centre and 1 point on a share nine times in ten, but another choice of orbitals often changes a share by 10 to 60% of itself, and typically moves a centre by 0.1 eV, or by 0.3 for an early metal's d and 0.7 for a metal's p."}, "notes": ["Our DFT code projects the states on free atoms' orbitals, made orthogonal by Löwdin's method, and our own script averages over energy, so counts and shares are approximate.", "A shell's centre is the mean energy of the middle 80% of its filled states, over all its element's atoms, and its marks are the means around their 10% and 90% points. Its count includes its share of the bonds, so a formally empty shell has one too.", "In our tests against measurement (in arXiv:1505.05245 and arXiv:2007.11150), r²SCAN put the d states of Zn and Cd 1.6 to 3.2 eV too high.", "Energies are from the valence-band top, and states are counted down to −12 eV, or −17 for Cd 4d, In 5s, In 5p and Se 4p. A shell may have gaps between its marks, so its centre is a mean and needn't be a level. Weight in a distant band can pull a mark far out, and the centre too.", "The shares of the highest filled and the lowest empty state are means over any states that are degenerate with them. Those within 0.3 eV can differ, since a flatter band nearby can outweigh that state.", "The rest of the states lies in shells that aren't named, such as most elements' outer s, or in no orbital, as between the atoms. Most metals' empty p shells aren't projected on, so their neighbours' counts and shares take in part of that weight.", "These states are calculated without spin–orbit coupling, which would split In 5p and Se 4p.", "The remaining notes are on the crystal's structure and ground state.", "Without a U, the gap in r²SCAN+rVV10 of a compound with moments on an open d shell can be several times too narrow.", "r²SCAN+rVV10 can choose the wrong magnetic order, or give one to a crystal that really has none."], "values": {"filled_shells": {"Cd 4d": {"electrons_per_atom": 10.0, "centre_eV": -7.92, "lower_mark_eV": -8.0, "upper_mark_eV": -7.8}, "Mn 3d": {"electrons_per_atom": 5.3, "centre_eV": -2.49, "lower_mark_eV": -3.4, "upper_mark_eV": -0.7}, "In 5s": {"electrons_per_atom": 1.0, "centre_eV": -5.88, "lower_mark_eV": -12.5, "upper_mark_eV": -3.7}, "In 5p": {"electrons_per_atom": 1.6, "centre_eV": null, "lower_mark_eV": null, "upper_mark_eV": -1.4}, "Se 4p": {"electrons_per_atom": 4.6, "centre_eV": -2.13, "lower_mark_eV": -4.7, "upper_mark_eV": -0.6}}, "shares_within_0.3_eV_of_the_valence_band_top_percent": {"Se 4p": 79, "Mn 3d": 14, "In 5p": 3, "In 5s": 1, "the rest": 4}, "shares_within_0.3_eV_of_the_conduction_band_bottom_percent": {"Se 4p": 33, "In 5s": 33, "Mn 3d": 2, "In 5p": 1, "the rest": 31}, "shares_of_the_highest_filled_state_percent": {"Se 4p": 83, "Mn 3d": 12, "In 5p": 1, "Cd 4d": 1, "the rest": 3}, "shares_of_the_lowest_empty_state_percent": {"In 5s": 35, "Se 4p": 29, "Mn 3d": 1, "the rest": 35}}, "structure": {"cell": {"a": 5.836, "c": 11.555}, "sites": [["Cd", "1a", 0, 0, 0], ["Mn", "1d", 0.5, 0.5, 0.5], ["In", "1b", 0, 0, 0.5], ["In", "1c", 0.5, 0.5, 0], ["In", "2g", 0, 0.5, 0.2515], ["Se", "4h", 0.2305, 0.2766, 0.8611], ["Se", "4h", 0.2339, 0.7259, 0.6321]], "relaxed_in": "r²SCAN+rVV10", "starting_structure": "a calculated one, made by putting other elements into a structure from the Materials Project or the Crystallography Open Database and relaxing it with the learned potential PET-OMat"}, "ground_state": {"method": "r²SCAN+rVV10", "program": "our DFT code", "energy_above_hull_meV_per_atom": 2, "magnetic_order": "antiferromagnetic"}, "notes_on_the_results": {"notes": ["Part of In 5p lies far down, among the s bands, which pull its lower mark down to −12.4 eV, and can pull its centre too, which comes out at −5.02 eV, so neither is given as a value."]}, "run_times": {"this_property": ["Our DFT code, r²SCAN+rVV10 single point with density of states (28 atoms, 45 k-points, 360-point k-mesh for the density of states, spin-polarised): 12 min on 16 vCPUs (Intel Xeon)."]}}